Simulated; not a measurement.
{"material": "amorphous SiO₂/largely crystalline HfO₂ with an oxide layer of Ga, at 10.9×10¹⁴ cations/cm²", "family": "thinner and thicker dipole layers between amorphous silica and largely crystalline hafnia", "design": {"dopant": "Ga", "codopant": null, "share": 50, "cations": 12}, "added_cations_1e14_per_cm2": {"Ga": 10.88}, "method": "Learned potentials made this structure. NEP89 quenched the two films, and PET-MAD relaxed them, and then, with every mass set to 25 u, melted the middle of the stack at 5000 K, held it at 3200 K for 4.5 ps, cooled it to 1400 K in 9 ps and then to 100 K, and relaxed it. r²SCAN at 500 eV (PAW, Γ point, dipole correction) then relaxed it for up to 12 steps, towards 0.12 eV/Å. Atoms tagged 0 stayed where the potentials put them, and those tagged 2 moved as one body. The undoped stacks' and crystalline oxides' values were calculated beforehand in the DFT code, with the same PAW files. A threshold shift is the vacuum step of a blank, which is the same stack with a layer of HfO₂, less this stack's. The blank's layer has as many cations as this one. What HSE06 adds to the blank is taken from a blank with eight. No cell was tested for whether bonds still join the silica to the hafnia.", "check_against_measurements": "At this dose the method failed its check. With La, Al and Y, mean shifts from the blank were 0.37 V off, where predicting no shift gives 0.29, though the three came out in the measured order. From the stack with no layer, which wasn't the check's zero, they were 0.20 V off. The measured values were interpolated or scaled from other doses, and the other elements and quantities are unchecked at this one. No measured shift was compared for Ga.", "limits": "There is no silicon channel, gate metal or fixed charge, and the layer was put at the interface by hand. The potentials have no explicit long-range electrostatics. PET-MAD's energies favour large dipoles more than r²SCAN's do, so it probably exaggerates differences between layers. The slab's free faces can set its gap. The melt's height is fixed by an assumed volume for each oxide, which the added thickness mostly repeats.", "note": "This is one small glass. Its step scatters from glass to glass by 0.6 to 1.2 V, depending on the layer, so only the mean of many is a prediction. A state's shares are as the DFT code divides it among the atoms, and another division would give other shares.", "zero_of_the_shifts": "The blank only adds HfO₂ to HfO₂, which should shift nothing, yet its vacuum step lies 0.41 ± 0.05 V from that of the stack with no layer, for an unknown cause. So the zero of these shifts is unsure by about that much, and those from the blank were mostly more negative than the measured ones.", "threshold_shift_of_all_cells_V": {"mean": 0.132, "standard_error": 0.076, "cells": 128, "mean_from_the_stack_with_no_layer": 0.542}, "r2SCAN": {"vacuum_step_hafnia_less_silica_eV": -0.543, "slab_gap_eV": 3.244, "highest_filled_state_shares": {"Si": 0.0, "O": 0.95, "Hf": 0.05, "Ga": 0.0}, "lowest_empty_state_shares": {"Si": 0.07, "O": 0.6, "Hf": 0.03, "Ga": 0.3}, "threshold_shift_V": -1.12, "largest_force_left_eV_per_angstrom": 0.105, "dopants": {"Ga": {"effective_coordination_number": 4.11, "oxygen_bond_angstrom": 1.869, "share_of_its_oxygens_on_Si": 0.53, "share_of_its_oxygens_on_Hf": 0.47}}, "Si_O_Si_bridges": 38, "oxygens_on_one_Si": 20, "O_O_bonds": 0}, "structure_from_the_learned_potentials": {"cell_angstrom": [10.5, 10.5, 30.0], "elements": "Si O O Si O O O O O O O O O O Si O O O O Si O Si O Si O O O Si O O Si O Si Si O O O O O Si O O Si Si Si Si Si O O O O O O Si Si O O O Si Si Si Si O O O O O O Si Si O O O O O Hf O O Hf Hf O O O Hf Hf O Hf O Hf O O Hf O O O O O O O O O O Hf Hf O Hf O Hf Hf Hf O O Hf O O O O O O O O Hf O O O O O O Hf O O Hf O Hf Hf O Hf O Hf Hf Hf O O O Ga O O Ga Ga O Ga O Ga O Ga O Ga Ga O O O Ga O O O O O Ga O Ga O O Ga O", "tags": "011000001100101101111111010100100110011011101011111001101100001100000110122221121212221222111222221221211121111121112211121121211222111122212122111111111111111111111111111111", "positions_angstrom": [[5.218, 5.362, 8.163], [1.488, 7.201, 12.936], [8.568, 3.558, 9.488], [4.324, 3.213, 6.274], [1.137, 1.319, 6.09], [6.629, 0.207, 6.292], [0.399, 10.289, 8.244], [4.559, 6.758, 7.604], [0.546, 4.234, 9.77], [5.941, 2.104, 13.131], [2.836, 3.386, 5.632], [2.194, 7.564, 6.82], [0.978, 8.295, 10.032], [7.838, 1.337, 8.409], [1.703, 3.134, 9.526], [9.227, 5.958, 10.319], [4.456, 1.588, 6.403], [9.133, 9.325, 10.088], [2.999, 8.252, 14.874], [8.7, 10.244, 11.338], [5.272, 5.318, 9.756], [4.464, 9.787, 9.571], [8.662, 8.568, 14.973], [6.106, 3.296, 12.0], [0.028, 6.51, 5.671], [7.237, 9.764, 12.095], [10.154, 7.907, 7.825], [7.246, 7.99, 15.638], [5.563, 3.87, 5.398], [4.366, 4.037, 7.696], [2.381, 0.886, 11.289], [4.326, 9.26, 6.451], [7.028, 4.199, 6.1], [9.593, 4.785, 9.282], [7.073, 7.192, 11.805], [3.38, 8.829, 8.816], [7.637, 2.713, 6.308], [3.639, 5.814, 14.057], [3.705, 0.244, 10.62], [1.472, 2.885, 6.368], [3.823, 7.747, 17.444], [5.668, 8.893, 10.19], [2.43, 6.868, 14.22], [0.607, 7.782, 6.501], [4.002, 4.887, 10.709], [0.201, 0.11, 6.622], [6.139, 8.451, 11.671], [4.732, 4.155, 11.965], [1.408, 1.472, 14.488], [7.27, 4.369, 12.429], [3.152, 6.216, 10.884], [1.792, 2.91, 7.96], [9.182, 0.542, 6.311], [2.26, 2.64, 13.727], [7.828, 2.183, 9.788], [9.522, 5.233, 7.721], [6.444, 2.574, 10.57], [3.084, 3.731, 10.07], [10.381, 8.952, 9.057], [7.81, 1.194, 6.808], [5.103, 0.162, 6.844], [3.623, 8.076, 7.39], [1.449, 1.671, 10.206], [8.625, 1.273, 10.882], [5.194, 0.178, 8.452], [0.514, 9.245, 5.787], [6.644, 5.122, 7.395], [0.252, 3.848, 5.895], [9.777, 5.136, 6.134], [4.911, 1.667, 14.333], [4.123, 0.335, 13.991], [8.309, 4.967, 5.412], [3.583, 4.571, 16.752], [5.44, 8.488, 22.778], [5.441, 5.769, 22.593], [1.943, 7.023, 24.175], [1.942, 5.77, 22.593], [6.832, 1.756, 20.353], [9.105, 5.71, 20.445], [5.438, 1.768, 24.166], [3.177, 0.329, 16.906], [3.688, 0.475, 24.531], [0.013, 8.294, 17.382], [7.189, 9.606, 23.063], [0.19, 4.361, 23.081], [1.937, 3.243, 22.784], [3.971, 8.607, 19.273], [7.186, 2.915, 24.601], [8.936, 1.768, 24.169], [8.939, 3.246, 22.788], [7.207, 4.81, 20.906], [3.555, 3.829, 18.518], [9.322, 2.28, 19.756], [7.189, 8.17, 24.597], [1.933, 0.519, 22.58], [8.944, 5.774, 22.599], [8.936, 0.521, 22.58], [1.942, 8.49, 22.777], [0.27, 4.573, 20.941], [0.187, 2.914, 24.602], [5.438, 0.517, 22.579], [1.331, 6.367, 15.374], [3.689, 4.358, 23.073], [10.428, 8.595, 19.458], [3.71, 2.846, 14.521], [5.323, 5.888, 20.479], [3.691, 8.171, 24.596], [1.899, 5.826, 20.525], [7.127, 3.355, 19.12], [9.372, 9.815, 16.658], [0.051, 1.075, 17.209], [1.761, 2.976, 18.649], [5.44, 7.022, 24.176], [2.745, 2.096, 12.307], [1.922, 8.55, 18.964], [8.29, 0.69, 15.278], [7.186, 0.473, 24.536], [3.693, 5.726, 24.548], [7.146, 9.728, 20.84], [9.075, 5.831, 13.561], [3.622, 4.522, 20.692], [3.69, 9.606, 23.059], [5.825, 7.59, 19.553], [1.985, 5.764, 18.524], [7.19, 5.727, 24.553], [0.559, 9.795, 15.331], [8.94, 8.492, 22.785], [10.415, 9.96, 20.883], [8.744, 0.627, 20.507], [5.44, 3.242, 22.782], [0.198, 5.727, 24.556], [1.936, 1.768, 24.168], [0.301, 7.048, 20.635], [10.358, 2.981, 18.158], [10.443, 4.805, 14.801], [8.668, 3.63, 14.859], [0.191, 9.608, 23.061], [0.185, 0.473, 24.536], [8.942, 7.025, 24.182], [1.977, 7.28, 17.245], [7.189, 4.36, 23.078], [0.121, 4.154, 16.587], [3.687, 2.916, 24.597], [0.194, 8.171, 24.595], [1.828, 7.327, 11.204], [5.719, 1.46, 15.751], [1.63, 10.209, 12.099], [4.841, 0.858, 17.402], [7.879, 9.966, 13.971], [5.579, 4.717, 18.896], [1.58, 0.658, 16.238], [1.334, 3.938, 13.698], [5.581, 0.376, 20.584], [4.902, 2.347, 18.437], [7.236, 8.694, 19.047], [3.591, 7.065, 20.572], [4.422, 4.648, 15.202], [0.682, 10.352, 13.613], [6.101, 3.966, 15.071], [3.989, 9.954, 20.827], [7.504, 8.586, 17.13], [7.469, 5.0, 14.364], [5.507, 10.1, 18.635], [6.248, 9.05, 14.816], [4.821, 8.43, 12.552], [7.847, 2.525, 17.48], [9.485, 10.204, 12.789], [7.506, 2.412, 15.714], [8.872, 4.568, 18.841], [8.311, 5.889, 11.857], [6.904, 6.475, 15.377], [8.607, 7.496, 19.599], [4.468, 9.072, 14.204], [8.837, 9.992, 18.734]]}, "structure_after_r2SCAN": {"cell_angstrom": [10.5, 10.5, 30.0], "elements": "Si O O Si O O O O O O O O O O Si O O O O Si O Si O Si O O O Si O O Si O Si Si O O O O O Si O O Si Si Si Si Si O O O O O O Si Si O O O Si Si Si Si O O O O O O Si Si O O O O O Hf O O Hf Hf O O O Hf Hf O Hf O Hf O O Hf O O O O O O O O O O Hf Hf O Hf O Hf Hf Hf O O Hf O O O O O O O O Hf O O O O O O Hf O O Hf O Hf Hf O Hf O Hf Hf Hf O O O Ga O O Ga Ga O Ga O Ga O Ga O Ga Ga O O O Ga O O O O O Ga O Ga O O Ga O", "tags": "011000001100101101111111010100100110011011101011111001101100001100000110122221121212221222111222221221211121111121112211121121211222111122212122111111111111111111111111111111", "positions_angstrom": [[5.218, 5.362, 8.163], [1.512, 7.272, 12.922], [8.562, 3.564, 9.485], [4.324, 3.213, 6.274], [1.137, 1.319, 6.09], [6.629, 0.207, 6.292], [0.399, 10.289, 8.244], [4.559, 6.758, 7.604], [0.532, 4.263, 9.767], [5.957, 2.135, 13.118], [2.836, 3.386, 5.632], [2.194, 7.564, 6.82], [0.983, 8.302, 10.023], [7.838, 1.337, 8.409], [1.702, 3.181, 9.523], [9.188, 5.992, 10.283], [4.456, 1.588, 6.403], [9.13, 9.324, 10.08], [2.99, 8.329, 14.88], [8.704, 10.249, 11.33], [5.295, 5.319, 9.751], [4.46, 9.793, 9.569], [8.682, 8.648, 14.958], [6.117, 3.319, 11.982], [0.028, 6.51, 5.671], [7.247, 9.756, 12.08], [10.154, 7.907, 7.825], [7.282, 8.058, 15.642], [5.563, 3.87, 5.398], [4.366, 4.037, 7.696], [2.39, 0.927, 11.279], [4.326, 9.26, 6.451], [7.028, 4.199, 6.1], [9.576, 4.799, 9.282], [7.003, 7.182, 11.808], [3.38, 8.829, 8.816], [7.637, 2.713, 6.308], [3.654, 5.904, 14.055], [3.7, 0.261, 10.604], [1.472, 2.885, 6.368], [3.842, 7.887, 17.422], [5.662, 8.903, 10.185], [2.435, 6.944, 14.22], [0.607, 7.782, 6.501], [4.022, 4.933, 10.716], [0.201, 0.11, 6.622], [6.116, 8.473, 11.674], [4.743, 4.183, 11.961], [1.419, 1.548, 14.45], [7.296, 4.375, 12.383], [3.221, 6.294, 10.888], [1.792, 2.91, 7.96], [9.182, 0.542, 6.311], [2.282, 2.706, 13.693], [7.822, 2.19, 9.784], [9.522, 5.233, 7.721], [6.428, 2.577, 10.55], [3.067, 3.814, 10.065], [10.381, 8.952, 9.057], [7.81, 1.194, 6.808], [5.103, 0.162, 6.844], [3.623, 8.076, 7.39], [1.457, 1.721, 10.206], [8.616, 1.278, 10.875], [5.194, 0.178, 8.452], [0.514, 9.245, 5.787], [6.644, 5.122, 7.395], [0.252, 3.848, 5.895], [9.777, 5.136, 6.134], [4.923, 1.733, 14.328], [4.14, 0.395, 14.003], [8.309, 4.967, 5.412], [3.598, 4.606, 16.726], [5.459, 8.681, 22.728], [5.46, 5.962, 22.544], [1.963, 7.217, 24.125], [1.962, 5.963, 22.544], [6.871, 1.93, 20.312], [9.128, 5.877, 20.402], [5.457, 1.961, 24.117], [3.176, 0.449, 16.904], [3.708, 0.668, 24.482], [0.038, 8.438, 17.363], [7.208, 9.799, 23.014], [0.21, 4.554, 23.031], [1.957, 3.436, 22.735], [3.992, 8.771, 19.246], [7.206, 3.108, 24.551], [8.956, 1.961, 24.12], [8.959, 3.44, 22.738], [7.23, 4.991, 20.854], [3.555, 3.94, 18.527], [9.353, 2.448, 19.728], [7.208, 8.363, 24.548], [1.953, 0.713, 22.53], [8.963, 5.968, 22.55], [8.956, 0.714, 22.531], [1.961, 8.683, 22.727], [0.299, 4.758, 20.881], [0.207, 3.108, 24.553], [5.458, 0.71, 22.53], [1.328, 6.446, 15.354], [3.709, 4.551, 23.024], [10.446, 8.764, 19.437], [3.725, 2.913, 14.491], [5.342, 6.037, 20.43], [3.711, 8.365, 24.546], [1.915, 6.038, 20.478], [7.161, 3.53, 19.08], [9.374, 9.929, 16.638], [0.047, 1.206, 17.168], [1.769, 3.081, 18.623], [5.46, 7.215, 24.126], [2.778, 2.138, 12.284], [1.944, 8.667, 18.953], [8.286, 0.774, 15.233], [7.206, 0.667, 24.486], [3.712, 5.92, 24.499], [7.158, 9.906, 20.794], [9.077, 5.903, 13.51], [3.629, 4.699, 20.644], [3.71, 9.8, 23.01], [5.845, 7.74, 19.522], [2.0, 5.896, 18.472], [7.21, 5.92, 24.504], [0.569, 9.891, 15.32], [8.96, 8.686, 22.736], [10.44, 10.142, 20.834], [8.766, 0.8, 20.465], [5.46, 3.435, 22.732], [0.217, 5.921, 24.507], [1.956, 1.961, 24.118], [0.309, 7.228, 20.615], [10.38, 3.108, 18.127], [10.466, 4.884, 14.755], [8.69, 3.695, 14.815], [0.211, 9.802, 23.012], [0.204, 0.666, 24.487], [8.962, 7.218, 24.132], [1.995, 7.429, 17.216], [7.209, 4.554, 23.029], [0.128, 4.253, 16.529], [3.707, 3.109, 24.548], [0.214, 8.364, 24.546], [1.887, 7.395, 11.203], [5.723, 1.564, 15.752], [1.627, 10.259, 12.084], [4.841, 0.989, 17.391], [7.873, 10.023, 13.959], [5.595, 4.857, 18.851], [1.582, 0.764, 16.219], [1.363, 4.011, 13.658], [5.598, 0.572, 20.538], [4.866, 2.445, 18.472], [7.246, 8.856, 19.026], [3.624, 7.234, 20.535], [4.433, 4.719, 15.182], [0.689, 10.416, 13.602], [6.108, 4.05, 15.004], [4.014, 10.138, 20.772], [7.534, 8.692, 17.116], [7.495, 5.069, 14.345], [5.55, 10.235, 18.594], [6.263, 9.087, 14.801], [4.795, 8.511, 12.549], [7.839, 2.659, 17.446], [9.493, 10.238, 12.773], [7.53, 2.494, 15.682], [8.894, 4.725, 18.793], [8.284, 5.92, 11.825], [6.985, 6.53, 15.402], [8.625, 7.666, 19.571], [4.474, 9.134, 14.218], [8.849, 10.154, 18.691]]}, "run_times": ["melt and quench of 2 cells with the learned potential PET-MAD, 64 runs (174 atoms): 2,351 to 6,699 s each on 4 vCPUs (AMD EPYC, Intel Xeon).", "r²SCAN relaxation, 128 runs (174 atoms): 99 to 1,350 s each on 16 vCPUs (AMD EPYC, Intel Xeon).", "HSE06 single point, 4 runs (174 atoms): 418 to 975 s each on 16 vCPUs (AMD EPYC, Intel Xeon)."]}